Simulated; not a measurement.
{"material": "amorphous Zn₀.₆Zr₀.₄O₁.₄ on 4H-SiC", "family": "amorphous insulators on GaN and silicon carbide", "design": {"channel": "4H-SiC", "host": "Zn", "guest": "Zr", "share": 0.4, "nitrogen": 0}, "what": "one periodic stack of amorphous Zn₀.₆Zr₀.₄O₁.₄ and 4H-SiC(0001), with two interfaces", "formula": "Zn27Zr18C120H24O75Si120", "method": "Quenched from the melt with the learned potential PET-MAD, and partly relaxed in r²SCAN with the channel's inner planes held. The barriers use this stack's line-up, HSE06 edges for the channel, and dielectric-dependent PBE0 edges for the vibrating glass. The channel is two mirrored halves, whose backs are capped with hydrogen and face each other across a gap.", "check_against_measurements": {"summary": "Barriers for holes were compared with 18 photoemission values from three groups, mostly of simple oxides on GaN. A change of insulator within one group's values was 0.63 eV off, against 1.03 eV for predicting no change, but among the metal oxides alone it was hardly better than predicting no change. Barriers for electrons failed the same check (1.6 eV off, no better than no change), and oxynitrides, the interface's own dipole and the other properties are unchecked.", "properties": {"barrier for holes": {"bar": "missed, with an error in a change of 0.63 eV, where 0.5 was allowed and predicting no change gives 1.03", "least_change_taken_as_resolved": "0.65 eV"}}, "failed": {"barrier for electrons": "an error in a change of 1.63 eV, against a bar of 0.50 and 1.60 for predicting no change"}}, "known_limit": "Against 12 measured cases on GaN and SiC, ten of this method's conduction edges were within about 0.8 eV, as often high as low. MgO's was about 3 eV too low, and that of an oxide of Al and Ti 1.5 eV too high. So a change in the barrier for electrons between insulators was no better than predicting none.", "caveats": ["By our own rule, a cell is partly crystallised if its cations' strongest Bragg peak is over half a perfect crystal's. Glassy ones have 0.15 to 0.4 of it, and some lie between.", "The hybrid's gaps of these glasses can miss those of real films by about 2 eV either way. Silica's is 9.9 eV against a measured 8.9 (Afanas'ev and Stesmans, 2000), and MgO's barriers on GaN are 2.3 eV for holes and 0.1 for electrons, against a measured 1.2 and 2.8 (Supardan and colleagues, 2019)."], "quench_ps": 14.7, "partly_crystallised": false, "strongest_bragg_peak_of_the_cations": 0.404, "barriers_ev": {"electrons": -0.224, "holes": 1.672}, "r2scan_gap_at_one_k_point_ev": 2.799, "largest_force_left_ev_angstrom": 0.094, "structure_from_learned_potential": {"lattice_angstrom": [[9.228, 5.328, 0.0], [-9.228, 5.328, 0.0], [0.0, 0.0, 44.212]], "sites_fractional": [["Si", 0.9991, 0.5016, 0.6181], ["Si", 0.1676, 0.8387, 0.6195], ["Si", 0.0015, 0.0045, 0.619], ["Si", 0.1655, 0.3407, 0.6219], ["Si", 0.3359, 0.6767, 0.6213], ["Si", 0.3365, 0.1724, 0.6209], ["Si", 0.4996, 0.5078, 0.6216], ["Si", 0.6664, 0.8393, 0.6206], ["Si", 0.5033, 0.008, 0.619], ["Si", 0.6647, 0.3425, 0.6189], ["Si", 0.8354, 0.6748, 0.6189], ["Si", 0.8372, 0.1742, 0.621], ["C", 0.1674, 0.671, 0.606], ["C", 0.3345, 0.0054, 0.6056], ["C", 0.1689, 0.1732, 0.607], ["C", 0.3332, 0.5067, 0.6072], ["C", 0.5017, 0.8391, 0.6057], ["C", 0.4975, 0.3397, 0.6057], ["C", 0.6663, 0.6723, 0.6064], ["C", 0.8335, 0.0048, 0.6063], ["C", 0.6705, 0.1755, 0.6062], ["C", 0.834, 0.5059, 0.605], ["C", 0.0022, 0.8392, 0.6049], ["C", 0.0008, 0.3363, 0.6053], ["Si", 0.1672, 0.6674, 0.5631], ["Si", 0.3333, 0.001, 0.563], ["Si", 0.1674, 0.1682, 0.5636], ["Si", 0.3331, 0.5011, 0.5638], ["Si", 0.5002, 0.8337, 0.563], ["Si", 0.499, 0.3344, 0.5631], ["Si", 0.666, 0.6674, 0.5633], ["Si", 0.833, 0.0007, 0.5632], ["Si", 0.6678, 0.1684, 0.5632], ["Si", 0.8333, 0.5008, 0.5626], ["Si", 0.0004, 0.8343, 0.5626], ["Si", 0.0001, 0.3333, 0.5629], ["C", 0.1667, 0.5, 0.5488], ["C", 0.3333, 0.8333, 0.5488], ["C", 0.1667, 1.0, 0.5488], ["C", 0.3333, 0.3333, 0.5488], ["C", 0.5, 0.6667, 0.5488], ["C", 0.5, 0.1667, 0.5488], ["C", 0.6667, 0.5, 0.5488], ["C", 0.8333, 0.8333, 0.5488], ["C", 0.6667, 1.0, 0.5488], ["C", 0.8333, 0.3333, 0.5488], ["C", 0.0, 0.6667, 0.5488], ["C", 0.0, 0.1667, 0.5488], ["Si", 0.1667, 0.5, 0.5059], ["Si", 0.3333, 0.8333, 0.5059], ["Si", 0.1667, 1.0, 0.5059], ["Si", 0.3333, 0.3333, 0.5059], ["Si", 0.5, 0.6667, 0.5059], ["Si", 0.5, 0.1667, 0.5059], ["Si", 0.6667, 0.5, 0.5059], ["Si", 0.8333, 0.8333, 0.5059], ["Si", 0.6667, 1.0, 0.5059], ["Si", 0.8333, 0.3333, 0.5059], ["Si", 0.0, 0.6667, 0.5059], ["Si", 0.0, 0.1667, 0.5059], ["C", 0.1667, 0.6667, 0.4917], ["C", 0.3333, 0.0, 0.4917], ["C", 0.1667, 0.1667, 0.4917], ["C", 0.3333, 0.5, 0.4917], ["C", 0.5, 0.8333, 0.4917], ["C", 0.5, 0.3333, 0.4917], ["C", 0.6667, 0.6667, 0.4917], ["C", 0.8333, 0.0, 0.4917], ["C", 0.6667, 0.1667, 0.4917], ["C", 0.8333, 0.5, 0.4917], ["C", 0.0, 0.8333, 0.4917], ["C", 0.0, 0.3333, 0.4917], ["Si", 0.1667, 0.6667, 0.449], ["Si", 0.3333, 0.0, 0.449], ["Si", 0.1667, 0.1667, 0.449], ["Si", 0.3333, 0.5, 0.449], ["Si", 0.5, 0.8333, 0.449], ["Si", 0.5, 0.3333, 0.449], ["Si", 0.6667, 0.6667, 0.449], ["Si", 0.8333, 0.0, 0.449], ["Si", 0.6667, 0.1667, 0.449], ["Si", 0.8333, 0.5, 0.449], ["Si", 0.0, 0.8333, 0.449], ["Si", 0.0, 0.3333, 0.449], ["C", 1.0, 0.5, 0.4349], ["C", 0.1667, 0.8333, 0.4349], ["C", 0.0, 0.0, 0.4349], ["C", 0.1667, 0.3333, 0.4349], ["C", 0.3333, 0.6667, 0.4349], ["C", 0.3333, 0.1667, 0.4349], ["C", 0.5, 0.5, 0.4349], ["C", 0.6667, 0.8333, 0.4349], ["C", 0.5, 1.0, 0.4349], ["C", 0.6667, 0.3333, 0.4349], ["C", 0.8333, 0.6667, 0.4349], ["C", 0.8333, 0.1667, 0.4349], ["Si", 1.0, 0.5, 0.392], ["Si", 0.1667, 0.8333, 0.392], ["Si", 0.0, 0.0, 0.392], ["Si", 0.1667, 0.3333, 0.392], ["Si", 0.3333, 0.6667, 0.392], ["Si", 0.3333, 0.1667, 0.392], ["Si", 0.5, 0.5, 0.392], ["Si", 0.6667, 0.8333, 0.392], ["Si", 0.5, 1.0, 0.392], ["Si", 0.6667, 0.3333, 0.392], ["Si", 0.8333, 0.6667, 0.392], ["Si", 0.8333, 0.1667, 0.392], ["C", 0.1667, 0.6667, 0.3778], ["C", 0.3333, 0.0, 0.3778], ["C", 0.1667, 0.1667, 0.3778], ["C", 0.3333, 0.5, 0.3778], ["C", 0.5, 0.8333, 0.3778], ["C", 0.5, 0.3333, 0.3778], ["C", 0.6667, 0.6667, 0.3778], ["C", 0.8333, 0.0, 0.3778], ["C", 0.6667, 0.1667, 0.3778], ["C", 0.8333, 0.5, 0.3778], ["C", 0.0, 0.8333, 0.3778], ["C", 0.0, 0.3333, 0.3778], ["H", 0.1667, 0.6667, 0.3536], ["H", 0.3333, 0.0, 0.3536], ["H", 0.1667, 0.1667, 0.3536], ["H", 0.3333, 0.5, 0.3536], ["H", 0.5, 0.8333, 0.3536], ["H", 0.5, 0.3333, 0.3536], ["H", 0.6667, 0.6667, 0.3536], ["H", 0.8333, 0.0, 0.3536], ["H", 0.6667, 0.1667, 0.3536], ["H", 0.8333, 0.5, 0.3536], ["H", 0.0, 0.8333, 0.3536], ["H", 0.0, 0.3333, 0.3536], ["Si", 0.004, 0.502, 0.9998], ["Si", 0.169, 0.8336, 0.9993], ["Si", 0.9998, 0.9998, 0.9982], ["Si", 0.1661, 0.333, 0.0006], ["Si", 0.3358, 0.6692, 0.999], ["Si", 0.3338, 0.1689, 0.0013], ["Si", 0.4997, 0.4996, 0.0003], ["Si", 0.6698, 0.8321, 0.0001], ["Si", 0.5024, 0.9997, 0.0013], ["Si", 0.67, 0.3393, 0.0006], ["Si", 0.8357, 0.6671, 0.999], ["Si", 0.8336, 0.1667, 0.0004], ["C", 0.1696, 0.6685, 0.0137], ["C", 0.3342, 1.0, 0.0139], ["C", 0.1651, 0.166, 0.0143], ["C", 0.3334, 0.5015, 0.0138], ["C", 0.5026, 0.8327, 0.0141], ["C", 0.5011, 0.335, 0.0148], ["C", 0.6688, 0.6657, 0.0138], ["C", 0.8345, 0.0001, 0.0138], ["C", 0.6677, 0.1688, 0.0143], ["C", 0.8383, 0.5038, 0.0142], ["C", 0.0021, 0.834, 0.013], ["C", 0.0002, 0.3341, 0.0142], ["Si", 0.1671, 0.667, 0.0567], ["Si", 0.3331, 0.9997, 0.057], ["Si", 0.1658, 0.1663, 0.0569], ["Si", 0.3333, 0.5005, 0.0568], ["Si", 0.5004, 0.8329, 0.0569], ["Si", 0.5002, 0.3338, 0.0572], ["Si", 0.6672, 0.6664, 0.0568], ["Si", 0.8337, 0.0, 0.0567], ["Si", 0.6669, 0.1671, 0.057], ["Si", 0.8344, 0.501, 0.0569], ["Si", 0.0004, 0.8334, 0.0564], ["Si", 0.9999, 0.3335, 0.057], ["C", 0.1667, 0.5, 0.0711], ["C", 0.3333, 0.8333, 0.0711], ["C", 0.1667, 1.0, 0.0711], ["C", 0.3333, 0.3333, 0.0711], ["C", 0.5, 0.6667, 0.0711], ["C", 0.5, 0.1667, 0.0711], ["C", 0.6667, 0.5, 0.0711], ["C", 0.8333, 0.8333, 0.0711], ["C", 0.6667, 1.0, 0.0711], ["C", 0.8333, 0.3333, 0.0711], ["C", 0.0, 0.6667, 0.0711], ["C", 0.0, 0.1667, 0.0711], ["Si", 0.1667, 0.5, 0.1139], ["Si", 0.3333, 0.8333, 0.1139], ["Si", 0.1667, 1.0, 0.1139], ["Si", 0.3333, 0.3333, 0.1139], ["Si", 0.5, 0.6667, 0.1139], ["Si", 0.5, 0.1667, 0.1139], ["Si", 0.6667, 0.5, 0.1139], ["Si", 0.8333, 0.8333, 0.1139], ["Si", 0.6667, 1.0, 0.1139], ["Si", 0.8333, 0.3333, 0.1139], ["Si", 0.0, 0.6667, 0.1139], ["Si", 0.0, 0.1667, 0.1139], ["C", 0.1667, 0.6667, 0.1282], ["C", 0.3333, 0.0, 0.1282], ["C", 0.1667, 0.1667, 0.1282], ["C", 0.3333, 0.5, 0.1282], ["C", 0.5, 0.8333, 0.1282], ["C", 0.5, 0.3333, 0.1282], ["C", 0.6667, 0.6667, 0.1282], ["C", 0.8333, 0.0, 0.1282], ["C", 0.6667, 0.1667, 0.1282], ["C", 0.8333, 0.5, 0.1282], ["C", 0.0, 0.8333, 0.1282], ["C", 0.0, 0.3333, 0.1282], ["Si", 0.1667, 0.6667, 0.1709], ["Si", 0.3333, 0.0, 0.1709], ["Si", 0.1667, 0.1667, 0.1709], ["Si", 0.3333, 0.5, 0.1709], ["Si", 0.5, 0.8333, 0.1709], ["Si", 0.5, 0.3333, 0.1709], ["Si", 0.6667, 0.6667, 0.1709], ["Si", 0.8333, 0.0, 0.1709], ["Si", 0.6667, 0.1667, 0.1709], ["Si", 0.8333, 0.5, 0.1709], ["Si", 0.0, 0.8333, 0.1709], ["Si", 0.0, 0.3333, 0.1709], ["C", 1.0, 0.5, 0.185], ["C", 0.1667, 0.8333, 0.185], ["C", 0.0, 0.0, 0.185], ["C", 0.1667, 0.3333, 0.185], ["C", 0.3333, 0.6667, 0.185], ["C", 0.3333, 0.1667, 0.185], ["C", 0.5, 0.5, 0.185], ["C", 0.6667, 0.8333, 0.185], ["C", 0.5, 1.0, 0.185], ["C", 0.6667, 0.3333, 0.185], ["C", 0.8333, 0.6667, 0.185], ["C", 0.8333, 0.1667, 0.185], ["Si", 1.0, 0.5, 0.2278], ["Si", 0.1667, 0.8333, 0.2278], ["Si", 0.0, 0.0, 0.2278], ["Si", 0.1667, 0.3333, 0.2278], ["Si", 0.3333, 0.6667, 0.2278], ["Si", 0.3333, 0.1667, 0.2278], ["Si", 0.5, 0.5, 0.2278], ["Si", 0.6667, 0.8333, 0.2278], ["Si", 0.5, 1.0, 0.2278], ["Si", 0.6667, 0.3333, 0.2278], ["Si", 0.8333, 0.6667, 0.2278], ["Si", 0.8333, 0.1667, 0.2278], ["C", 0.1667, 0.6667, 0.2421], ["C", 0.3333, 0.0, 0.2421], ["C", 0.1667, 0.1667, 0.2421], ["C", 0.3333, 0.5, 0.2421], ["C", 0.5, 0.8333, 0.2421], ["C", 0.5, 0.3333, 0.2421], ["C", 0.6667, 0.6667, 0.2421], ["C", 0.8333, 0.0, 0.2421], ["C", 0.6667, 0.1667, 0.2421], ["C", 0.8333, 0.5, 0.2421], ["C", 0.0, 0.8333, 0.2421], ["C", 0.0, 0.3333, 0.2421], ["H", 0.1667, 0.6667, 0.2663], ["H", 0.3333, 0.0, 0.2663], ["H", 0.1667, 0.1667, 0.2663], ["H", 0.3333, 0.5, 0.2663], ["H", 0.5, 0.8333, 0.2663], ["H", 0.5, 0.3333, 0.2663], ["H", 0.6667, 0.6667, 0.2663], ["H", 0.8333, 0.0, 0.2663], ["H", 0.6667, 0.1667, 0.2663], ["H", 0.8333, 0.5, 0.2663], ["H", 0.0, 0.8333, 0.2663], ["H", 0.0, 0.3333, 0.2663], ["O", 0.1652, 0.8402, 0.6567], ["Zr", 0.8523, 0.0102, 0.6853], ["O", 0.1752, 0.8336, 0.9609], ["O", 0.1545, 0.4932, 0.909], ["O", 0.9332, 0.7373, 0.846], ["O", 0.661, 0.7043, 0.7688], ["O", 0.0084, 0.6538, 0.9079], ["O", 0.6538, 0.3638, 0.6553], ["O", 0.5031, 0.7225, 0.7154], ["O", 0.7247, 0.8666, 0.845], ["O", 0.4845, 0.1853, 0.8054], ["O", 0.9216, 0.321, 0.7442], ["O", 0.8649, 0.987, 0.7735], ["Zn", 0.6686, 0.1871, 0.9436], ["Zr", 0.434, 0.447, 0.8686], ["Zr", 0.4143, 0.0909, 0.8787], ["O", 0.0169, 0.3191, 0.8043], ["O", 0.6665, 0.848, 0.6586], ["Zn", 0.1785, 0.2007, 0.7293], ["O", 0.1144, 0.6453, 0.8312], ["O", 0.4939, 0.4974, 0.9632], ["Zr", 0.1964, 0.6776, 0.9258], ["O", 0.2364, 0.2179, 0.7726], ["O", 0.5112, 0.0154, 0.6554], ["Zn", 0.287, 0.6411, 0.8254], ["Zn", 0.9033, 0.1794, 0.775], ["Zn", 0.3258, 0.4342, 0.6852], ["Zr", 0.7669, 0.7342, 0.8699], ["Zr", 0.4801, 0.8874, 0.6907], ["O", 0.4484, 0.8469, 0.8256], ["O", 0.8239, 0.4953, 0.7922], ["Zn", 0.1194, 0.1723, 0.8833], ["Zn", 0.0857, 0.9034, 0.8689], ["O", 0.2144, 0.9964, 0.9038], ["Zn", 0.7443, 0.2487, 0.8779], ["O", 0.6914, 0.5474, 0.7098], ["O", 0.0696, 0.069, 0.8467], ["Zr", 0.2972, 0.6388, 0.7461], ["O", 0.6247, 0.5596, 0.8389], ["Zn", 0.169, 0.0038, 0.6775], ["O", 0.8385, 0.6786, 0.6556], ["Zn", 0.9673, 0.9094, 0.7481], ["O", 0.8332, 0.1689, 0.9631], ["Zn", 0.6302, 0.6749, 0.6887], ["O", 0.9904, 0.9887, 0.9613], ["O", 0.5135, 0.1468, 0.9172], ["Zr", 0.059, 0.7462, 0.7977], ["Zn", 0.5321, 0.6059, 0.8031], ["O", 0.3676, 0.8235, 0.9007], ["Zr", 0.6458, 0.3858, 0.8232], ["O", 0.0049, 0.5633, 0.7081], ["Zn", 0.848, 0.5066, 0.9377], ["Zr", 0.9905, 0.3569, 0.6981], ["O", 0.6135, 0.5821, 0.8988], ["Zn", 0.896, 0.9618, 0.818], ["O", 0.3417, 0.5636, 0.7891], ["O", 0.0495, 0.9339, 0.7991], ["O", 0.6525, 0.8805, 0.906], ["O", 0.0001, 0.9991, 0.6565], ["Zn", 0.6545, 0.6471, 0.9403], ["O", 0.3381, 0.684, 0.9616], ["O", 0.6755, 0.0824, 0.7745], ["O", 0.2861, 0.784, 0.7148], ["Zr", 0.6646, 0.8799, 0.7496], ["Zn", 0.9743, 0.448, 0.781], ["O", 0.2715, 0.9356, 0.7803], ["Zn", 0.4328, 0.283, 0.761], ["O", 0.4487, 0.0602, 0.7106], ["O", 0.683, 0.3552, 0.9641], ["O", 0.157, 0.3507, 0.6588], ["O", 0.3414, 0.7005, 0.6586], ["O", 0.765, 0.3147, 0.6977], ["Zn", 0.3415, 0.0261, 0.9418], ["O", 0.4614, 0.8357, 0.7633], ["O", 0.8312, 0.3328, 0.9152], ["Zr", 0.0078, 0.3221, 0.9322], ["O", 0.9034, 0.8535, 0.9028], ["Zn", 0.8414, 0.9728, 0.9293], ["O", 0.8039, 0.8542, 0.7164], ["O", 0.3302, 0.1723, 0.9646], ["O", 0.8348, 0.6657, 0.961], ["O", 0.1376, 0.9974, 0.7208], ["Zr", 0.5204, 0.2583, 0.6943], ["Zn", 0.2083, 0.3611, 0.7997], ["Zr", 0.2401, 0.1079, 0.8139], ["O", 0.0044, 0.1726, 0.7099], ["O", 0.3437, 0.1698, 0.6585], ["Zn", 0.7062, 0.2061, 0.7375], ["O", 0.2986, 0.317, 0.9007], ["Zn", 0.2701, 0.9384, 0.7359], ["O", 0.4981, 0.5191, 0.6589], ["Zr", 0.834, 0.5246, 0.6833], ["O", 0.8545, 0.1761, 0.6582], ["O", 0.3096, 0.3218, 0.8322], ["Zr", 0.7264, 0.5561, 0.7565], ["Zr", 0.5338, 0.8518, 0.8685], ["O", 0.1396, 0.6397, 0.7705], ["O", 0.016, 0.5063, 0.9622], ["O", 0.9339, 0.7206, 0.7593], ["Zn", 0.5182, 0.8458, 0.9398], ["O", 0.6036, 0.3153, 0.7413], ["O", 0.9647, 0.1548, 0.9071], ["Zn", 0.9778, 0.5819, 0.8645], ["O", 0.589, 0.0686, 0.8634], ["O", 0.3759, 0.313, 0.7122], ["Zn", 0.1615, 0.6795, 0.679], ["O", 0.162, 0.3308, 0.9635], ["Zr", 0.4764, 0.989, 0.795], ["Zn", 0.0262, 0.8534, 0.9351], ["O", 0.2731, 0.98, 0.8427], ["O", 0.8068, 0.4068, 0.8511], ["O", 0.5045, 0.9968, 0.9639], ["O", 0.5574, 0.4474, 0.7865], ["O", 0.2075, 0.4696, 0.7161], ["O", 0.6702, 0.823, 0.9627], ["O", 0.9927, 0.4953, 0.6553], ["Zn", 0.3337, 0.3325, 0.9429], ["O", 0.5088, 0.2943, 0.8628], ["O", 0.6809, 0.014, 0.7118], ["O", 0.4136, 0.6252, 0.8586]]}, "structure_after_r2scan": {"lattice_angstrom": [[9.228, 5.328, 0.0], [-9.228, 5.328, 0.0], [0.0, 0.0, 44.212]], "sites_fractional": [["Si", 0.9975, 0.4965, 0.6179], ["Si", 0.1657, 0.8328, 0.6195], ["Si", 0.0002, 0.9993, 0.619], ["Si", 0.1642, 0.336, 0.6217], ["Si", 0.3341, 0.6713, 0.6207], ["Si", 0.3343, 0.1663, 0.6207], ["Si", 0.4979, 0.5022, 0.6216], ["Si", 0.6642, 0.834, 0.6202], ["Si", 0.502, 0.0034, 0.6194], ["Si", 0.663, 0.3365, 0.6187], ["Si", 0.833, 0.6689, 0.6195], ["Si", 0.8365, 0.1689, 0.6212], ["C", 0.1656, 0.6661, 0.6058], ["C", 0.3331, 0.0002, 0.6058], ["C", 0.1674, 0.1688, 0.6071], ["C", 0.3322, 0.5022, 0.6071], ["C", 0.5003, 0.8354, 0.6056], ["C", 0.4961, 0.3348, 0.6058], ["C", 0.6649, 0.6676, 0.6065], ["C", 0.8323, 0.0001, 0.6063], ["C", 0.6694, 0.1706, 0.6064], ["C", 0.8322, 0.5013, 0.6052], ["C", 0.0002, 0.8339, 0.6052], ["C", 0.9995, 0.332, 0.6052], ["Si", 0.1668, 0.6666, 0.563], ["Si", 0.3331, 0.0, 0.5631], ["Si", 0.1672, 0.1674, 0.5636], ["Si", 0.333, 0.5002, 0.5637], ["Si", 0.5, 0.8333, 0.563], ["Si", 0.4986, 0.3335, 0.5631], ["Si", 0.6659, 0.6666, 0.5633], ["Si", 0.8329, 1.0, 0.5632], ["Si", 0.6677, 0.1675, 0.5633], ["Si", 0.833, 0.5001, 0.5627], ["Si", 0.0, 0.8332, 0.5627], ["Si", 0.9998, 0.3325, 0.5629], ["C", 0.1667, 0.5, 0.5488], ["C", 0.3333, 0.8333, 0.5488], ["C", 0.1667, 1.0, 0.5488], ["C", 0.3333, 0.3333, 0.5488], ["C", 0.5, 0.6667, 0.5488], ["C", 0.5, 0.1667, 0.5488], ["C", 0.6667, 0.5, 0.5488], ["C", 0.8333, 0.8333, 0.5488], ["C", 0.6667, 1.0, 0.5488], ["C", 0.8333, 0.3333, 0.5488], ["C", 0.0, 0.6667, 0.5488], ["C", 0.0, 0.1667, 0.5488], ["Si", 0.1667, 0.5, 0.5059], ["Si", 0.3333, 0.8333, 0.5059], ["Si", 0.1667, 1.0, 0.5059], ["Si", 0.3333, 0.3333, 0.5059], ["Si", 0.5, 0.6667, 0.5059], ["Si", 0.5, 0.1667, 0.5059], ["Si", 0.6667, 0.5, 0.5059], ["Si", 0.8333, 0.8333, 0.5059], ["Si", 0.6667, 1.0, 0.5059], ["Si", 0.8333, 0.3333, 0.5059], ["Si", 0.0, 0.6667, 0.5059], ["Si", 0.0, 0.1667, 0.5059], ["C", 0.1667, 0.6667, 0.4917], ["C", 0.3333, 0.0, 0.4917], ["C", 0.1667, 0.1667, 0.4917], ["C", 0.3333, 0.5, 0.4917], ["C", 0.5, 0.8333, 0.4917], ["C", 0.5, 0.3333, 0.4917], ["C", 0.6667, 0.6667, 0.4917], ["C", 0.8333, 0.0, 0.4917], ["C", 0.6667, 0.1667, 0.4917], ["C", 0.8333, 0.5, 0.4917], ["C", 0.0, 0.8333, 0.4917], ["C", 0.0, 0.3333, 0.4917], ["Si", 0.1667, 0.6667, 0.449], ["Si", 0.3333, 0.0, 0.449], ["Si", 0.1667, 0.1667, 0.449], ["Si", 0.3333, 0.5, 0.449], ["Si", 0.5, 0.8333, 0.449], ["Si", 0.5, 0.3333, 0.449], ["Si", 0.6667, 0.6667, 0.449], ["Si", 0.8333, 0.0, 0.449], ["Si", 0.6667, 0.1667, 0.449], ["Si", 0.8333, 0.5, 0.449], ["Si", 0.0, 0.8333, 0.449], ["Si", 0.0, 0.3333, 0.449], ["C", 1.0, 0.5, 0.4349], ["C", 0.1667, 0.8333, 0.4349], ["C", 0.0, 0.0, 0.4349], ["C", 0.1667, 0.3333, 0.4349], ["C", 0.3333, 0.6667, 0.4349], ["C", 0.3333, 0.1667, 0.4349], ["C", 0.5, 0.5, 0.4349], ["C", 0.6667, 0.8333, 0.4349], ["C", 0.5, 1.0, 0.4349], ["C", 0.6667, 0.3333, 0.4349], ["C", 0.8333, 0.6667, 0.4349], ["C", 0.8333, 0.1667, 0.4349], ["Si", 1.0, 0.5, 0.392], ["Si", 0.1667, 0.8333, 0.392], ["Si", 0.0, 0.0, 0.392], ["Si", 0.1667, 0.3333, 0.392], ["Si", 0.3333, 0.6667, 0.392], ["Si", 0.3333, 0.1667, 0.392], ["Si", 0.5, 0.5, 0.392], ["Si", 0.6667, 0.8333, 0.392], ["Si", 0.5, 1.0, 0.392], ["Si", 0.6667, 0.3333, 0.392], ["Si", 0.8333, 0.6667, 0.392], ["Si", 0.8333, 0.1667, 0.392], ["C", 0.1667, 0.6667, 0.3778], ["C", 0.3333, 0.0, 0.3778], ["C", 0.1667, 0.1667, 0.3778], ["C", 0.3333, 0.5, 0.3778], ["C", 0.5, 0.8333, 0.3778], ["C", 0.5, 0.3333, 0.3778], ["C", 0.6667, 0.6667, 0.3778], ["C", 0.8333, 0.0, 0.3778], ["C", 0.6667, 0.1667, 0.3778], ["C", 0.8333, 0.5, 0.3778], ["C", 0.0, 0.8333, 0.3778], ["C", 0.0, 0.3333, 0.3778], ["H", 0.1667, 0.6667, 0.3536], ["H", 0.3333, 0.0, 0.3536], ["H", 0.1667, 0.1667, 0.3536], ["H", 0.3333, 0.5, 0.3536], ["H", 0.5, 0.8333, 0.3536], ["H", 0.5, 0.3333, 0.3536], ["H", 0.6667, 0.6667, 0.3536], ["H", 0.8333, 0.0, 0.3536], ["H", 0.6667, 0.1667, 0.3536], ["H", 0.8333, 0.5, 0.3536], ["H", 0.0, 0.8333, 0.3536], ["H", 0.0, 0.3333, 0.3536], ["Si", 0.0029, 0.4991, 0.9997], ["Si", 0.1674, 0.8308, 0.9991], ["Si", 0.9985, 0.9973, 0.998], ["Si", 0.1647, 0.3306, 0.0006], ["Si", 0.3341, 0.6672, 0.9987], ["Si", 0.3332, 0.1667, 0.0009], ["Si", 0.4981, 0.4977, 0.0001], ["Si", 0.6693, 0.83, 0.0001], ["Si", 0.501, 0.9978, 0.001], ["Si", 0.6682, 0.3365, 0.0004], ["Si", 0.834, 0.6642, 0.999], ["Si", 0.8325, 0.1646, 0.0004], ["C", 0.1683, 0.6662, 0.0136], ["C", 0.3331, 0.998, 0.0137], ["C", 0.1647, 0.1639, 0.014], ["C", 0.3321, 0.4998, 0.0136], ["C", 0.5017, 0.831, 0.0139], ["C", 0.5, 0.3331, 0.0146], ["C", 0.6675, 0.6635, 0.0138], ["C", 0.8338, 0.9984, 0.0138], ["C", 0.6663, 0.1666, 0.0142], ["C", 0.8368, 0.501, 0.014], ["C", 0.0008, 0.8318, 0.0128], ["C", 0.9992, 0.3319, 0.0143], ["Si", 0.1669, 0.6666, 0.0566], ["Si", 0.3329, 0.9994, 0.0568], ["Si", 0.1657, 0.1658, 0.0567], ["Si", 0.333, 0.5002, 0.0566], ["Si", 0.5002, 0.8325, 0.0568], ["Si", 0.5, 0.3334, 0.057], ["Si", 0.667, 0.6659, 0.0567], ["Si", 0.8336, 0.9997, 0.0566], ["Si", 0.6665, 0.1667, 0.0569], ["Si", 0.8342, 0.5005, 0.0568], ["Si", 0.0001, 0.833, 0.0563], ["Si", 0.9997, 0.3331, 0.057], ["C", 0.1667, 0.5, 0.0711], ["C", 0.3333, 0.8333, 0.0711], ["C", 0.1667, 1.0, 0.0711], ["C", 0.3333, 0.3333, 0.0711], ["C", 0.5, 0.6667, 0.0711], ["C", 0.5, 0.1667, 0.0711], ["C", 0.6667, 0.5, 0.0711], ["C", 0.8333, 0.8333, 0.0711], ["C", 0.6667, 1.0, 0.0711], ["C", 0.8333, 0.3333, 0.0711], ["C", 0.0, 0.6667, 0.0711], ["C", 0.0, 0.1667, 0.0711], ["Si", 0.1667, 0.5, 0.1139], ["Si", 0.3333, 0.8333, 0.1139], ["Si", 0.1667, 1.0, 0.1139], ["Si", 0.3333, 0.3333, 0.1139], ["Si", 0.5, 0.6667, 0.1139], ["Si", 0.5, 0.1667, 0.1139], ["Si", 0.6667, 0.5, 0.1139], ["Si", 0.8333, 0.8333, 0.1139], ["Si", 0.6667, 1.0, 0.1139], ["Si", 0.8333, 0.3333, 0.1139], ["Si", 0.0, 0.6667, 0.1139], ["Si", 0.0, 0.1667, 0.1139], ["C", 0.1667, 0.6667, 0.1282], ["C", 0.3333, 0.0, 0.1282], ["C", 0.1667, 0.1667, 0.1282], ["C", 0.3333, 0.5, 0.1282], ["C", 0.5, 0.8333, 0.1282], ["C", 0.5, 0.3333, 0.1282], ["C", 0.6667, 0.6667, 0.1282], ["C", 0.8333, 0.0, 0.1282], ["C", 0.6667, 0.1667, 0.1282], ["C", 0.8333, 0.5, 0.1282], ["C", 0.0, 0.8333, 0.1282], ["C", 0.0, 0.3333, 0.1282], ["Si", 0.1667, 0.6667, 0.1709], ["Si", 0.3333, 0.0, 0.1709], ["Si", 0.1667, 0.1667, 0.1709], ["Si", 0.3333, 0.5, 0.1709], ["Si", 0.5, 0.8333, 0.1709], ["Si", 0.5, 0.3333, 0.1709], ["Si", 0.6667, 0.6667, 0.1709], ["Si", 0.8333, 0.0, 0.1709], ["Si", 0.6667, 0.1667, 0.1709], ["Si", 0.8333, 0.5, 0.1709], ["Si", 0.0, 0.8333, 0.1709], ["Si", 0.0, 0.3333, 0.1709], ["C", 1.0, 0.5, 0.185], ["C", 0.1667, 0.8333, 0.185], ["C", 0.0, 0.0, 0.185], ["C", 0.1667, 0.3333, 0.185], ["C", 0.3333, 0.6667, 0.185], ["C", 0.3333, 0.1667, 0.185], ["C", 0.5, 0.5, 0.185], ["C", 0.6667, 0.8333, 0.185], ["C", 0.5, 1.0, 0.185], ["C", 0.6667, 0.3333, 0.185], ["C", 0.8333, 0.6667, 0.185], ["C", 0.8333, 0.1667, 0.185], ["Si", 1.0, 0.5, 0.2278], ["Si", 0.1667, 0.8333, 0.2278], ["Si", 0.0, 0.0, 0.2278], ["Si", 0.1667, 0.3333, 0.2278], ["Si", 0.3333, 0.6667, 0.2278], ["Si", 0.3333, 0.1667, 0.2278], ["Si", 0.5, 0.5, 0.2278], ["Si", 0.6667, 0.8333, 0.2278], ["Si", 0.5, 1.0, 0.2278], ["Si", 0.6667, 0.3333, 0.2278], ["Si", 0.8333, 0.6667, 0.2278], ["Si", 0.8333, 0.1667, 0.2278], ["C", 0.1667, 0.6667, 0.2421], ["C", 0.3333, 0.0, 0.2421], ["C", 0.1667, 0.1667, 0.2421], ["C", 0.3333, 0.5, 0.2421], ["C", 0.5, 0.8333, 0.2421], ["C", 0.5, 0.3333, 0.2421], ["C", 0.6667, 0.6667, 0.2421], ["C", 0.8333, 0.0, 0.2421], ["C", 0.6667, 0.1667, 0.2421], ["C", 0.8333, 0.5, 0.2421], ["C", 0.0, 0.8333, 0.2421], ["C", 0.0, 0.3333, 0.2421], ["H", 0.1667, 0.6667, 0.2663], ["H", 0.3333, 0.0, 0.2663], ["H", 0.1667, 0.1667, 0.2663], ["H", 0.3333, 0.5, 0.2663], ["H", 0.5, 0.8333, 0.2663], ["H", 0.5, 0.3333, 0.2663], ["H", 0.6667, 0.6667, 0.2663], ["H", 0.8333, 0.0, 0.2663], ["H", 0.6667, 0.1667, 0.2663], ["H", 0.8333, 0.5, 0.2663], ["H", 0.0, 0.8333, 0.2663], ["H", 0.0, 0.3333, 0.2663], ["O", 0.1622, 0.8293, 0.6568], ["Zr", 0.8464, 0.9929, 0.6851], ["O", 0.1727, 0.8287, 0.9608], ["O", 0.1526, 0.4884, 0.9093], ["O", 0.9322, 0.7155, 0.8452], ["O", 0.6521, 0.6756, 0.7679], ["O", 0.0017, 0.6398, 0.9071], ["O", 0.6522, 0.3519, 0.6554], ["O", 0.5029, 0.7039, 0.7143], ["O", 0.7234, 0.8373, 0.8456], ["O", 0.4703, 0.1522, 0.8045], ["O", 0.9215, 0.2988, 0.7436], ["O", 0.857, 0.9585, 0.7741], ["Zn", 0.6649, 0.181, 0.9437], ["Zr", 0.4265, 0.4183, 0.869], ["Zr", 0.3971, 0.0377, 0.8775], ["O", 0.0043, 0.2918, 0.8043], ["O", 0.6611, 0.8391, 0.6583], ["Zn", 0.1681, 0.1714, 0.7298], ["O", 0.1073, 0.6132, 0.832], ["O", 0.4911, 0.4951, 0.963], ["Zr", 0.1929, 0.674, 0.9248], ["O", 0.2298, 0.1955, 0.7732], ["O", 0.5112, 0.0104, 0.6561], ["Zn", 0.2816, 0.6111, 0.8267], ["Zn", 0.8981, 0.1533, 0.7742], ["Zn", 0.3238, 0.4105, 0.6855], ["Zr", 0.7634, 0.6999, 0.8692], ["Zr", 0.4777, 0.8673, 0.6897], ["O", 0.4411, 0.8182, 0.8252], ["O", 0.7895, 0.426, 0.7902], ["Zn", 0.1083, 0.1589, 0.8829], ["Zn", 0.0746, 0.8818, 0.8701], ["O", 0.2096, 0.9688, 0.9045], ["Zn", 0.7141, 0.226, 0.8807], ["O", 0.6956, 0.534, 0.7115], ["O", 0.0669, 0.0469, 0.8481], ["Zr", 0.29, 0.616, 0.7461], ["O", 0.6146, 0.5284, 0.8388], ["Zn", 0.1639, 0.9911, 0.6776], ["O", 0.8316, 0.666, 0.6564], ["Zn", 0.9595, 0.8748, 0.7498], ["O", 0.8313, 0.1666, 0.9632], ["Zn", 0.6322, 0.6569, 0.6888], ["O", 0.9881, 0.9847, 0.961], ["O", 0.5173, 0.1327, 0.9136], ["Zr", 0.0814, 0.7431, 0.8002], ["Zn", 0.5231, 0.5778, 0.8023], ["O", 0.3616, 0.8143, 0.8971], ["Zr", 0.6304, 0.3501, 0.8224], ["O", 0.0014, 0.5442, 0.7083], ["Zn", 0.8451, 0.4991, 0.9379], ["Zr", 0.9904, 0.3404, 0.6971], ["O", 0.6104, 0.5555, 0.8991], ["Zn", 0.897, 0.9379, 0.818], ["O", 0.3338, 0.5396, 0.789], ["O", 0.0585, 0.9261, 0.7987], ["O", 0.6424, 0.8629, 0.9067], ["O", 0.9981, 0.9897, 0.6564], ["Zn", 0.6523, 0.6396, 0.9397], ["O", 0.3357, 0.6822, 0.961], ["O", 0.6725, 0.0575, 0.7738], ["O", 0.2832, 0.7606, 0.7146], ["Zr", 0.6609, 0.8549, 0.749], ["Zn", 0.9676, 0.4259, 0.781], ["O", 0.2728, 0.9065, 0.7789], ["Zn", 0.4219, 0.2628, 0.7583], ["O", 0.4411, 0.034, 0.7102], ["O", 0.6781, 0.3487, 0.9637], ["O", 0.1558, 0.3438, 0.6587], ["O", 0.3387, 0.6928, 0.6578], ["O", 0.7602, 0.2972, 0.6976], ["Zn", 0.344, 0.0255, 0.9413], ["O", 0.4592, 0.809, 0.7632], ["O", 0.8285, 0.3254, 0.9151], ["Zr", 0.0042, 0.315, 0.932], ["O", 0.8937, 0.8331, 0.9025], ["Zn", 0.8355, 0.9596, 0.9283], ["O", 0.8054, 0.8371, 0.716], ["O", 0.3318, 0.1695, 0.964], ["O", 0.833, 0.6606, 0.9609], ["O", 0.1266, 0.968, 0.7212], ["Zr", 0.5172, 0.23, 0.693], ["Zn", 0.196, 0.3384, 0.7986], ["Zr", 0.2436, 0.0978, 0.8154], ["O", 0.0026, 0.1549, 0.709], ["O", 0.3398, 0.1591, 0.6583], ["Zn", 0.7065, 0.1893, 0.7378], ["O", 0.2859, 0.3025, 0.9014], ["Zn", 0.2653, 0.9151, 0.7351], ["O", 0.4955, 0.5085, 0.659], ["Zr", 0.8303, 0.5085, 0.6834], ["O", 0.8554, 0.1668, 0.6585], ["O", 0.294, 0.3057, 0.8326], ["Zr", 0.7193, 0.525, 0.7578], ["Zr", 0.5367, 0.8275, 0.8671], ["O", 0.1331, 0.6162, 0.7712], ["O", 0.0134, 0.5005, 0.9621], ["O", 0.9235, 0.69, 0.7668], ["Zn", 0.5168, 0.8392, 0.9406], ["O", 0.593, 0.2875, 0.7399], ["O", 0.9563, 0.1442, 0.9072], ["Zn", 0.9683, 0.5529, 0.8643], ["O", 0.5851, 0.0424, 0.8607], ["O", 0.369, 0.2852, 0.7123], ["Zn", 0.1572, 0.6667, 0.6788], ["O", 0.1584, 0.3265, 0.9634], ["Zr", 0.4766, 0.9636, 0.7944], ["Zn", 0.0196, 0.8446, 0.9362], ["O", 0.2521, 0.9376, 0.8408], ["O", 0.7834, 0.3874, 0.8539], ["O", 0.5013, 0.9937, 0.9634], ["O", 0.5433, 0.4168, 0.7864], ["O", 0.2063, 0.4487, 0.7162], ["O", 0.6704, 0.8192, 0.9628], ["O", 0.9907, 0.4869, 0.6552], ["Zn", 0.3297, 0.3297, 0.9431], ["O", 0.4685, 0.2417, 0.8602], ["O", 0.6772, 0.9946, 0.7118], ["O", 0.4109, 0.6011, 0.8594]]}, "definitions": "The barrier for holes is the channel's valence edge less the insulator's, and that for electrons is the insulator's conduction edge less the channel's. By our own rule, the glass's valence edge passes over one filled level for every 20 anions, which in oxides usually puts it 0.2 to 0.7 eV under the highest, and with nitrogen can put it further. Its conduction edge passes over up to as many empty levels that are spread over fewer than ten atoms.", "run_times": ["r²SCAN and HSE06 on the channel's crystal (8 atoms): 8 s on 16 vCPUs (Intel Xeon).", "melt, quench and vibrations of the glass with PET-MAD, 6 runs (120 atoms): 1,782 to 2,508 s each on 4 vCPUs (AMD EPYC).", "r²SCAN relaxation of the glass in the DFT code, 6 runs (120 atoms): 256 to 1,045 s each on 16 vCPUs (Intel Xeon).", "levels of the glass in the DFT code, once with HSE06 and twice with dielectric-dependent PBE0, 6 runs (120 atoms): 547 to 1,359 s each on 16 vCPUs (Intel Xeon).", "melt and quench of the insulator on the channel with PET-MAD, 10 runs (288 atoms): 636 to 2,735 s each on 16 vCPUs (AMD EPYC, Intel Xeon).", "r²SCAN relaxation of the stack in the DFT code, 10 runs (384 atoms): 266 to 591 s each on 16 vCPUs (Intel Xeon)."]}